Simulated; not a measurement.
{"material": "amorphous SiO₂/largely crystalline HfO₂ with an oxide layer of 75% B and 25% Tm", "family": "dipole layers between amorphous silica and largely crystalline hafnia", "design": {"dopant": "Tm", "codopant": "B", "share": 75}, "added_cations_1e14_per_cm2": {"B": 5.44, "Tm": 1.81}, "method": "Learned potentials made this structure. NEP89 quenched the two films, and PET-MAD relaxed them, and then, with every mass set to 25 u, melted the middle of the stack at 5000 K, held it at 3200 K for 4.5 ps, cooled it to 1400 K in 9 ps and then to 100 K, and relaxed it. r²SCAN in our DFT code at 500 eV (PAW, Γ point, dipole correction) then relaxed it for up to 12 steps, towards 0.12 eV/Å. Atoms tagged 0 stayed where the potentials put them, and those tagged 2 moved as one body. The undoped stacks' and crystalline oxides' values were calculated beforehand in our DFT code, with the same PAW files. A threshold shift is the vacuum step of a blank, which is the same stack with a layer of HfO₂, less this stack's. The learned potential is poor for open 4f shells, so it melted Lu in place of Tm, and only the DFT relaxation tells the two apart. There Tm is trivalent, with its 4f electrons held in the core, so their levels are left out of the gap.", "check_against_measurements": "This method missed its check: for six elements, differences between mean shifts were 0.32 V off, where 0.25 was allowed and predicting no change gives 0.44. That supports a large change's direction, and not its size. The other quantities are unchecked. No measured shift was compared for B. No measured shift was compared for Tm.", "limits": "There is no silicon channel, gate metal or fixed charge, and the layer was put at the interface by hand. The potentials have no explicit long-range electrostatics. PET-MAD's energies favour large dipoles more than r²SCAN's do, so it probably exaggerates differences between layers. The slab's free faces can set its gap. The melt's height is fixed by an assumed volume for each oxide, which the added thickness mostly repeats.", "note": "This is one small glass. Its step scatters from glass to glass by 0.6 to 1.2 V, depending on the layer, so only the mean of many is a prediction. A state's shares are as our DFT code divides it among the atoms, and another division would give other shares.", "caution": "Some of these results are doubtful; see the notes after them.", "zero_of_the_shifts": "The blank only adds HfO₂ to HfO₂, which should shift nothing, yet its vacuum step lies 0.26 ± 0.05 V from that of the stack with no layer, for an unknown cause. So the zero of these shifts is unsure by about that much, and those from the blank were mostly more negative than the measured ones. This layer's mean shift is negative from the blank and positive from the stack with no layer, so the calculation doesn't show which way it moves a threshold.", "threshold_shift_of_all_cells_V": {"mean": -0.228, "standard_error": 0.086, "cells": 127, "mean_from_the_stack_with_no_layer": 0.036}, "r2SCAN": {"vacuum_step_hafnia_less_silica_eV": -0.775, "slab_gap_eV": 4.208, "highest_filled_state_shares": {"Si": 0.0, "O": 0.95, "Hf": 0.05, "B": 0.0, "Tm": 0.0}, "lowest_empty_state_shares": {"Si": 0.0, "O": 0.38, "Hf": 0.61, "B": 0.01, "Tm": 0.0}, "threshold_shift_V": -1.066, "largest_force_left_eV_per_angstrom": 0.061, "dopants": {"B": {"effective_coordination_number": 3.08, "oxygen_bond_angstrom": 1.385, "share_of_its_oxygens_on_Si": 0.11, "share_of_its_oxygens_on_Hf": 0.78}, "Tm": {"effective_coordination_number": 5.38, "oxygen_bond_angstrom": 2.201, "share_of_its_oxygens_on_Si": 0.11, "share_of_its_oxygens_on_Hf": 0.56}}, "Si_O_Si_bridges": 46, "oxygens_on_one_Si": 4, "O_O_bonds": 0}, "structure_from_the_learned_potentials": {"cell_angstrom": [10.5, 10.5, 29.0], "elements": "Si O O O O Si Si O O O Si O Si O O Si Si O Si Si O O O O O O O Si O O Si O O O O O O O Si O Si Si O O Si O Si O O O O Si O O O O Si O O O Si O O Si O O Si O O Si Si Si O O O O Hf O O Hf Hf O O O O O Hf O O O O O Hf O O O Hf O O O O O O Hf O O Hf Hf Hf O O O O O Hf O O Hf Hf Hf O O Hf O O Hf O O O O Hf Hf O O Hf O Hf O Hf Hf O Hf Hf O O B O O O B O O O B Tm O B B O O Tm B O O", "tags": "11111010010010001101010101001101001111001001101010010010000111100101101111211121121112111212112221221111212212122111111222222121212211222212222211111111111111111111", "positions_angstrom": [[8.456, 2.017, 14.177], [6.442, 9.486, 12.143], [1.93, 8.228, 11.31], [9.064, 9.6, 12.548], [7.881, 4.392, 12.197], [1.683, 9.349, 6.02], [9.104, 6.975, 9.697], [3.358, 4.165, 8.616], [4.925, 0.256, 5.777], [8.266, 8.157, 10.495], [9.61, 0.079, 6.204], [5.833, 0.377, 8.244], [3.909, 2.604, 11.676], [0.012, 7.313, 8.896], [5.95, 8.423, 5.448], [5.747, 9.278, 8.514], [8.617, 2.131, 10.06], [2.573, 3.43, 12.114], [7.364, 8.308, 6.292], [6.782, 3.184, 12.113], [2.105, 6.207, 7.863], [0.164, 4.442, 12.485], [8.967, 1.576, 6.026], [9.475, 1.623, 12.986], [4.511, 8.769, 7.569], [5.418, 8.815, 9.98], [7.072, 8.589, 7.875], [4.584, 9.181, 5.974], [9.494, 0.829, 10.511], [3.666, 10.107, 11.416], [1.116, 0.447, 8.325], [5.271, 3.598, 11.733], [8.209, 4.13, 6.716], [3.106, 8.949, 5.297], [7.682, 7.409, 13.125], [2.411, 5.972, 12.496], [7.273, 2.14, 10.971], [4.188, 1.66, 12.946], [8.014, 2.541, 6.948], [8.266, 6.064, 8.616], [7.853, 8.586, 12.052], [0.682, 6.831, 7.491], [0.907, 7.991, 6.413], [1.002, 0.065, 12.183], [4.987, 9.129, 11.497], [1.533, 2.036, 8.31], [9.915, 0.389, 12.022], [8.243, 2.182, 8.52], [1.508, 4.982, 10.23], [2.145, 10.183, 7.332], [6.48, 2.259, 6.54], [2.066, 9.838, 11.169], [10.131, 0.107, 7.762], [10.202, 5.732, 6.835], [6.983, 2.487, 13.619], [7.892, 6.78, 6.123], [8.597, 5.654, 7.067], [3.987, 2.076, 7.35], [8.492, 9.428, 5.884], [9.494, 6.058, 10.95], [1.641, 4.69, 11.836], [3.569, 6.474, 10.111], [9.478, 3.462, 10.367], [5.31, 1.259, 6.981], [0.48, 10.253, 5.326], [3.598, 2.129, 10.101], [3.064, 2.584, 8.548], [1.508, 10.312, 9.745], [4.398, 7.778, 12.2], [2.675, 5.5, 9.183], [3.078, 7.097, 11.548], [9.351, 4.585, 11.521], [2.33, 8.265, 18.936], [4.698, 7.374, 18.351], [1.957, 9.301, 21.89], [3.527, 6.247, 15.836], [8.63, 6.589, 19.309], [2.554, 3.452, 18.259], [8.956, 9.301, 21.888], [0.637, 9.443, 18.444], [1.688, 6.423, 19.595], [3.708, 8.975, 23.702], [10.377, 7.568, 18.936], [3.537, 5.553, 20.096], [0.087, 5.336, 20.158], [1.953, 1.329, 21.688], [9.741, 9.59, 15.617], [9.463, 9.829, 17.466], [4.675, 1.403, 17.317], [5.456, 4.05, 21.888], [4.879, 4.252, 18.316], [8.957, 4.053, 21.892], [5.413, 5.846, 19.45], [5.814, 0.338, 15.523], [3.706, 1.282, 23.642], [0.205, 6.534, 23.653], [3.708, 10.414, 22.172], [3.94, 9.598, 16.595], [7.207, 6.533, 23.648], [1.958, 4.053, 21.887], [7.471, 9.055, 15.479], [6.866, 7.484, 19.644], [4.03, 10.374, 20.014], [5.503, 9.01, 19.578], [0.209, 3.723, 23.701], [8.348, 7.059, 17.281], [5.456, 7.829, 23.278], [0.206, 10.416, 22.173], [5.706, 1.404, 19.266], [7.205, 3.723, 23.703], [0.305, 4.751, 15.723], [0.206, 8.977, 23.701], [8.954, 1.329, 21.691], [4.341, 4.154, 15.258], [3.106, 7.882, 17.044], [3.971, 2.554, 19.777], [1.619, 0.75, 17.662], [1.863, 1.726, 19.545], [8.939, 3.52, 19.584], [8.956, 7.829, 23.279], [8.958, 6.58, 21.694], [3.708, 6.533, 23.65], [5.456, 2.578, 23.278], [5.454, 1.328, 21.692], [0.206, 1.283, 23.644], [10.26, 6.544, 16.744], [7.205, 8.974, 23.702], [8.184, 0.646, 15.044], [5.454, 6.576, 21.694], [0.619, 0.063, 20.032], [8.957, 2.578, 23.277], [1.956, 7.83, 23.282], [0.713, 0.429, 15.471], [7.369, 2.442, 19.095], [0.207, 5.168, 22.179], [5.458, 9.3, 21.886], [3.707, 5.167, 22.177], [7.207, 1.282, 23.649], [7.611, 7.0, 15.098], [7.207, 5.165, 22.176], [1.955, 6.58, 21.697], [1.957, 2.578, 23.274], [7.208, 10.416, 22.175], [3.706, 3.724, 23.702], [7.33, 5.042, 20.052], [4.968, 0.046, 16.943], [8.604, 5.266, 15.211], [9.196, 4.904, 18.169], [9.273, 3.002, 15.132], [3.828, 3.489, 18.769], [6.871, 10.387, 20.116], [2.375, 2.119, 15.766], [0.199, 2.662, 19.535], [7.038, 10.32, 15.348], [2.341, 4.314, 16.321], [9.701, 7.639, 15.115], [1.579, 1.108, 16.274], [4.642, 5.511, 15.414], [5.837, 6.113, 15.267], [5.881, 10.089, 17.94], [4.421, 2.021, 15.001], [9.55, 4.327, 15.31], [1.092, 8.36, 16.581], [1.669, 5.991, 17.619]]}, "structure_after_r2SCAN": {"cell_angstrom": [10.5, 10.5, 29.0], "elements": "Si O O O O Si Si O O O Si O Si O O Si Si O Si Si O O O O O O O Si O O Si O O O O O O O Si O Si Si O O Si O Si O O O O Si O O O O Si O O O Si O O Si O O Si O O Si Si Si O O O O Hf O O Hf Hf O O O O O Hf O O O O O Hf O O O Hf O O O O O O Hf O O Hf Hf Hf O O O O O Hf O O Hf Hf Hf O O Hf O O Hf O O O O Hf Hf O O Hf O Hf O Hf Hf O Hf Hf O O B O O O B O O O B Tm O B B O O Tm B O O", "tags": "11111010010010001101010101001101001111001001101010010010000111100101101111211121121112111212112221221111212212122111111222222121212211222212222211111111111111111111", "positions_angstrom": [[8.432, 1.937, 14.103], [6.471, 9.493, 12.101], [1.933, 8.194, 11.327], [9.095, 9.559, 12.538], [7.904, 4.346, 12.172], [1.683, 9.349, 6.02], [9.112, 6.969, 9.686], [3.358, 4.165, 8.616], [4.925, 0.256, 5.777], [8.315, 8.201, 10.426], [9.61, 0.079, 6.204], [5.833, 0.377, 8.244], [3.948, 2.593, 11.594], [0.012, 7.313, 8.896], [5.95, 8.423, 5.448], [5.747, 9.278, 8.514], [8.628, 2.103, 10.052], [2.598, 3.393, 12.043], [7.364, 8.308, 6.292], [6.783, 3.164, 12.074], [2.105, 6.207, 7.863], [0.188, 4.419, 12.454], [8.967, 1.576, 6.026], [9.436, 1.613, 12.878], [4.511, 8.769, 7.569], [5.446, 8.776, 9.971], [7.072, 8.589, 7.875], [4.584, 9.181, 5.974], [9.487, 0.773, 10.456], [3.672, 10.057, 11.358], [1.116, 0.447, 8.325], [5.288, 3.608, 11.666], [8.209, 4.13, 6.716], [3.106, 8.949, 5.297], [7.669, 7.313, 12.917], [2.444, 5.929, 12.48], [7.279, 2.104, 10.951], [4.26, 1.573, 12.771], [8.014, 2.541, 6.948], [8.266, 6.064, 8.616], [7.867, 8.574, 11.974], [0.682, 6.831, 7.491], [0.907, 7.991, 6.413], [1.005, 0.047, 12.14], [5.007, 9.11, 11.483], [1.533, 2.036, 8.31], [9.923, 0.36, 11.969], [8.243, 2.182, 8.52], [1.504, 4.984, 10.214], [2.145, 10.183, 7.332], [6.48, 2.259, 6.54], [2.072, 9.8, 11.144], [10.131, 0.107, 7.762], [10.202, 5.732, 6.835], [6.956, 2.452, 13.577], [7.892, 6.78, 6.123], [8.597, 5.654, 7.067], [3.987, 2.076, 7.35], [8.492, 9.428, 5.884], [9.482, 6.037, 10.932], [1.662, 4.662, 11.808], [3.58, 6.464, 10.107], [9.509, 3.42, 10.36], [5.31, 1.259, 6.981], [0.48, 10.253, 5.326], [3.627, 2.097, 10.047], [3.064, 2.584, 8.548], [1.511, 10.273, 9.722], [4.42, 7.762, 12.197], [2.675, 5.5, 9.183], [3.098, 7.079, 11.55], [9.368, 4.559, 11.499], [2.299, 8.182, 18.599], [4.643, 7.258, 18.016], [1.896, 9.222, 21.541], [3.53, 6.171, 15.49], [8.595, 6.481, 18.976], [2.461, 3.36, 17.992], [8.895, 9.222, 21.54], [0.608, 9.357, 18.106], [1.648, 6.346, 19.262], [3.646, 8.896, 23.354], [10.352, 7.464, 18.574], [3.49, 5.456, 19.754], [0.029, 5.266, 19.809], [1.892, 1.25, 21.34], [9.818, 9.452, 15.251], [9.469, 9.731, 17.079], [4.688, 1.282, 16.995], [5.395, 3.971, 21.54], [4.762, 4.172, 17.928], [8.896, 3.974, 21.543], [5.363, 5.726, 19.092], [5.814, 0.157, 15.244], [3.645, 1.204, 23.294], [0.144, 6.456, 23.304], [3.647, 10.335, 21.823], [3.911, 9.5, 16.265], [7.146, 6.454, 23.299], [1.896, 3.974, 21.538], [7.495, 8.913, 15.182], [6.818, 7.36, 19.298], [3.98, 10.273, 19.667], [5.455, 8.884, 19.257], [0.148, 3.644, 23.353], [8.327, 6.972, 16.965], [5.395, 7.75, 22.93], [0.144, 10.337, 21.824], [5.66, 1.268, 18.944], [7.144, 3.645, 23.355], [0.344, 4.615, 15.473], [0.144, 8.898, 23.353], [8.893, 1.251, 21.343], [4.357, 4.079, 14.937], [3.077, 7.789, 16.704], [3.95, 2.45, 19.435], [1.606, 0.652, 17.344], [1.804, 1.637, 19.218], [8.873, 3.41, 19.256], [8.895, 7.751, 22.93], [8.896, 6.502, 21.346], [3.647, 6.454, 23.302], [5.395, 2.499, 22.929], [5.393, 1.25, 21.343], [0.145, 1.204, 23.296], [10.254, 6.43, 16.439], [7.144, 8.896, 23.354], [8.173, 0.533, 14.88], [5.393, 6.498, 21.346], [0.551, -0.039, 19.692], [8.895, 2.499, 22.929], [1.894, 7.752, 22.933], [0.747, 0.346, 15.138], [7.302, 2.341, 18.763], [0.146, 5.089, 21.83], [5.396, 9.221, 21.537], [3.646, 5.088, 21.828], [7.146, 1.203, 23.3], [7.619, 6.869, 14.885], [7.146, 5.086, 21.828], [1.894, 6.502, 21.349], [1.896, 2.499, 22.925], [7.147, 10.337, 21.826], [3.645, 3.645, 23.353], [7.276, 4.935, 19.705], [4.971, -0.095, 16.61], [8.644, 5.144, 15.024], [9.139, 4.796, 17.838], [9.246, 2.867, 15.104], [3.757, 3.389, 18.45], [6.829, 10.269, 19.781], [2.4, 2.042, 15.49], [0.132, 2.558, 19.221], [7.059, 10.17, 15.111], [2.381, 4.231, 16.046], [9.723, 7.484, 14.802], [1.598, 1.022, 15.958], [4.643, 5.427, 15.101], [5.849, 6.004, 15.001], [5.858, 9.937, 17.626], [4.51, 1.948, 14.82], [9.568, 4.191, 15.166], [1.08, 8.293, 16.224], [1.69, 5.93, 17.284]]}, "notes_on_the_results": {"known_limit": "Where our DFT code holds a lanthanide's 4f shell in the core, it uses pslibrary's PAW files with an added f projector. That projector was set by agreement with VASP, so a repeat in VASP isn't wholly independent. "}, "run_times": ["melt and quench of 2 cells with the learned potential PET-MAD, 64 runs (164 atoms): 2,099 to 4,952 s each on 4 vCPUs (AMD EPYC, Intel Xeon).", "r²SCAN relaxation in our DFT code, 128 runs (164 atoms): 104 to 811 s each on 16 vCPUs (AMD EPYC, Intel Xeon).", "HSE06 single point in our DFT code, 4 runs (164 atoms): 453 to 1,046 s each on 16 vCPUs (AMD EPYC, Intel Xeon)."]}